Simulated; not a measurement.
{"formula": "NiPdZn4", "space_group": "C2/m", "property": "relaxed structure and formation energy", "method": {"name": "r²SCAN", "program": "dft", "known_error": "On alloys and other crystals with few anions or none in our tests, it missed measured formation enthalpies by 0.05 eV per atom and volumes by 1.5% on average. Its competing phases and elements may have used any of our builds. Put on one zero, their energies agreed within 0.13 meV per atom in nine of ten, but about one magnetic run in fifty ended in another state."}, "notes": ["A learned potential took the relaxation's first steps, and DFT finished it. No distortion of lower symmetry was looked for, except any that an order of spins or orbitals brings, so the crystal may be unstable against one.", "The hull is built from a list of measured and predicted phases of these elements, in the same method. Most of those were relaxed by a learned potential and then loosely by DFT, which in a few left the potential's cell as it was.", "In our tests the cohesive energies of 22 transition metals missed by 0.4 eV per atom on average, and a compound carries its elements' errors in proportion.", "The states at the Fermi level are averaged over about 0.1 eV.", "A label such as Zn1 counts that element's sites, in the structure's order.", "The formation energy is relative to ferromagnetic fcc Ni, fcc Pd (ferromagnetic in r²SCAN, unlike the real metal; the moments lower that metal by about 10 meV per Pd atom) and hcp Zn.", "Our list of phases has no other structure of this formula, so none was compared."], "values": {"formation_energy_eV_per_atom": -0.284, "energy_above_hull_meV_per_atom": 52, "cohesive_energy_eV_per_atom": 2.72, "band_gap_eV": 0.0, "states_at_fermi_level_per_eV_per_atom": 0.31, "unenhanced_sommerfeld_coefficient_mJ_per_K2_per_mol_of_atoms": 0.74, "density_g_per_cm3": 9.0, "volume_Å3_per_atom": 13.12, "magnetic_order": "none", "dimensions_of_bonding": 3, "is_polar": false, "nearest_neighbours_Å": {"Ni–Zn": 2.57, "Zn–Zn": 2.59, "Pd–Zn": 2.63}, "neighbours": {"Ni": "10 Zn (4 at 2.57, 4 at 2.59 and 2 at 2.70 Å) and 2 Pd at 2.72 Å [cuboctahedron]", "Pd": "10 Zn (4 at 2.63, 4 at 2.64 and 2 at 2.73 Å) and 2 Ni at 2.72 Å [cuboctahedron]", "Zn1": "7 Zn at 2.59 to 2.83 Å, 3 Ni (2 at 2.59 and 1 at 2.70 Å) and 2 Pd at 2.64 Å [cuboctahedron]", "Zn2": "2 Ni at 2.57 Å, 7 Zn at 2.62 to 2.83 Å and 3 Pd (2 at 2.63 and 1 at 2.73 Å) [cuboctahedron]"}, "shortest_distances_of_other_pairs_Å": {"Ni–Ni": 3.59, "Pd–Pd": 3.59}, "lowest_mixture_of_other_formulas": [{"formula": "PdZn3", "space_group": "I4/mmm", "share_of_atoms": 0.667, "formation_energy_eV_per_atom": -0.376, "structure_is_from": "the Materials Project"}, {"formula": "NiZn", "space_group": "P4/mmm", "share_of_atoms": 0.333, "formation_energy_eV_per_atom": -0.254, "structure_is_from": "the Materials Project"}], "energy_above_that_mixture_meV_per_atom": 52}, "structure": {"cell": {"a": 8.497, "b": 3.589, "c": 5.448, "beta": 108.57}, "sites": [["Ni", "2a", 0, 0, 0], ["Pd", "2c", 0, 0, 0.5], ["Zn", "4i", 0.3348, 0, 0.1588], ["Zn", "4i", 0.3392, 0, 0.6802]], "relaxed_in": "r²SCAN", "before_relaxation": {"source": "a calculated one from the Alexandria database", "space_group": "C2/m", "cell": {"a": 8.801, "b": 3.531, "c": 5.594, "beta": 108.28}, "sites": [["Ni", "2a", 0, 0, 0], ["Pd", "2c", 0, 0, 0.5], ["Zn", "4i", 0.3378, 0, 0.1584], ["Zn", "4i", 0.3383, 0, 0.6806]]}}, "notes_on_the_results": {"notes": ["No lower state came from starting with parallel or opposed spins."]}, "run_times": {"relaxation_and_ground_state": ["The learned potential PET-OMat, first guess at the structure, which DFT may not use (6 atoms): 10 s on 4 vCPUs (AMD EPYC).", "r²SCAN single point, 7 runs (6 atoms): from 11 s (450 k-points, spin-polarised, light settings) to 25 s (1,323 k-points) on 4 vCPUs, summing to 1.8 min.", "r²SCAN single point, 4 runs (12 atoms, 200 k-points, spin-polarised, light settings): 9 to 14 s each on 16 vCPUs (AMD EPYC), summing to 46 s.", "r²SCAN relaxation (6 atoms, 576 k-points, 6 steps): 11 s on 16 vCPUs (AMD EPYC).", "r²SCAN single point with band energies (6 atoms, 576 k-points, bands at 761 k-points): 10 s on 16 vCPUs (AMD EPYC).", "Together these used 26 vCPU-minutes."]}}